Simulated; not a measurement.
{"formula": "Ga2S3", "space_group": "R-3m", "property": "quasiparticle band gap", "method": {"name": "G₀W₀ from r²SCAN, without phonons or spin–orbit coupling, but for the values that name the coupling", "program": "dft", "known_error": "In our tests on 44 semiconductors without heavy atoms, none an oxide, G₀W₀ from r²SCAN missed the measured band gap by 0.15 eV on average, and was more often too wide."}, "notes": ["For the gap with spin–orbit coupling, each band edge is moved as the coupling moves it in r²SCAN.", "The DFT code gives the quasiparticle levels, and our own scripts extrapolate them in plane waves and k-points and interpolate them onto a denser mesh of k-points.", "Coordinates of k are in the reciprocal axes of the conventional cell."], "caution": "The crystal's structure or ground state is in some doubt; see the notes after the results.", "values": {"band_gap_eV": 1.15, "gap_type": "indirect", "valence_top_at": "near k = (0.09, 0.09, 0)", "conduction_bottom_at": "zone-boundary point k = (0.5, 0, 0.5)", "least_direct_gap_eV": 1.57, "least_direct_gap_at": "zone-boundary point k = (0.5, 0, 0.5)", "numerical_error_eV": 0.06, "quasiparticle_weight_at_valence_top": 0.75, "quasiparticle_weight_at_conduction_bottom": 0.78, "gap_between_the_same_states_in_r²SCAN_eV": 0.53, "gap_between_the_same_states_with_bare_exchange_eV": 6.1, "band_gap_with_spin_orbit_eV": 1.15, "least_direct_gap_with_spin_orbit_eV": 1.57}, "measured": ["Measured on Ga2S3 (Cc): band gap 2.8 eV.", "Measured on Ga2S3 (Cc): band gap 3.2 eV.", "Measured on Ga2S3 (monoclinic, Cc): band gap 3.05 eV (single crystal, 300 K, thermoreflectance).", "Measured on Ga2S3 (α): optical gap 3.42 eV (77 K)."], "structure": {"cell": {"a": 3.527, "c": 26.258}, "sites": [["Ga", "6c", 0, 0, 0.3979], ["S", "3a", 0, 0, 0], ["S", "6c", 0, 0, 0.2256]], "relaxed_in": "r²SCAN+rVV10", "starting_structure": "a calculated one from the Materials Cloud three-dimensional crystals database, as copied in the data set Massive Atomic Diversity"}, "ground_state": {"method": "r²SCAN+rVV10", "program": "dft", "energy_above_hull_meV_per_atom": 144, "band_gap_eV": 0.51, "magnetic_order": "none"}, "notes_on_the_results": {"notes": ["G₀W₀ starts from r²SCAN without rVV10, whose gap on this structure is 0.53 eV.", "On 256 k-points, with the screening and the empty bands cut off at 100 eV, G₀W₀'s gap is an unconverged 1.04 eV. Extrapolating the mesh, from 128 and 256 points, changes that by +0.01 eV. Extrapolating the basis, by runs with harder PAW files and cutoffs of up to 260 eV on a coarser mesh, and by a remainder that is fitted to higher cutoffs in small cells, changes it by +0.10 eV. An edge lies between the mesh's points, where the correction is interpolated. The numerical error is about ±0.06 eV, mostly from the basis.", "Spin–orbit coupling changes r²SCAN's gap by under 0.02 eV.", "The remaining notes are on the crystal's structure and ground state.", "The crystal lies 144 meV per atom above another structure of this formula, a measured one (COD 8101056) in space group Cc."]}, "run_times": {"this_property": ["G₀W₀@r²SCAN quasiparticle energies with their ground state, 5 runs (5 atoms): from 6 s (16 k-points, 236 bands, 100 eV screening cutoff) to 25 s (16 k-points, 928 bands, 260 eV screening cutoff) on 4 vCPUs (AMD EPYC), summing to 76 s.", "G₀W₀@r²SCAN quasiparticle energies with their ground state (5 atoms, 256 k-points, 236 bands, 100 eV screening cutoff): 21 s on 16 vCPUs (AMD EPYC).", "r²SCAN+rVV10 single point with band energies (5 atoms, 338 k-points, bands at 31 k-points): 4 s on 4 vCPUs (AMD EPYC 9R45).", "r²SCAN single point, 2 runs (5 atoms): 2 s (100 k-points) and 5 s (512 k-points) on 4 vCPUs.", "r²SCAN single point with band energies, 2 runs (5 atoms, 338 k-points): 4 s (bands at 51 k-points) and 5 s (bands at 144 k-points) on 4 vCPUs.", "r²SCAN+SOC single point with band energies (5 atoms, 169 k-points, with a search for the band edges over many further k-points): 18 s on 4 vCPUs (Intel Xeon Platinum 8375C).", "r²SCAN single point with band energies (5 atoms, 338 k-points, bands at 1 k-point): 7 s on 4 vCPUs (Intel Xeon Platinum 8375C).", "r²SCAN+rVV10 single point with band energies (5 atoms, 338 k-points, bands at 1 k-point): 5 s on 4 vCPUs (AMD EPYC).", "Together these used 14 vCPU-minutes."]}}